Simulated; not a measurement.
{"formula": "CrAu14Sb", "space_group": "Amm2", "property": "Mössbauer parameters", "of": {"nucleus": "121Sb"}, "method": {"name": "r²SCAN", "program": "dft", "known_error": "In our tests its isomer shifts missed 16 measured ones by 0.5 mm/s on average, and its quadrupole couplings missed 83 measured ones of various elements, three of them Sb's, by 10% in the median."}, "notes": ["The parameters are for atoms at rest. Velocities are for the γ ray of 37.13 keV. The coupling is eQVzz, for the ground level's tabulated quadrupole moment Q of −543 mb (Stone, IAEA, INDC(NDS)-0833, 2021).", "The hyperfine field rests on the calculated magnetic order, leaves out its orbital and dipolar parts, and isn't given as a value. At Sb in Pd₂MnSb it was 15% too large (Phys. Rev. C 13, OSTI 7362589).", "The isomer shift is against InSb, from the density at the nucleus by a straight line that is fitted to the measured shifts of 16 sites. In our tests that line put InSb itself at +0.47 mm/s, and not at zero. How well it ranks similar crystals hasn't been tested.", "Spin–orbit coupling is left out, which can move the gradients at and beside Au and Sb. In our tests it moved some heavy elements' by next to nothing, and Bi's in Bi₂Se₃ by over half.", "The gradients are those of the magnetic state, whose order, uneven filling of the orbitals or slight distortion can give a site a gradient or an asymmetry that the structure's symmetry forbids.", "The remaining notes are on the crystal's structure and ground state.", "r²SCAN puts the magnetic metals Cr, Fe and Co too low in energy beside many of their compounds, so one that has been made can seem unstable, most of all where that element is among its competing phases.", "r²SCAN can give a metal moments that are too large, or that the real one lacks, and can choose the wrong order."], "structure": {"cell": {"a": 9.634, "b": 5.793, "c": 10.233}, "sites": [["Cr", "2a", 0, 0, 0], ["Au", "2b", 0.5, 0, 0.162], ["Au", "2b", 0.5, 0, 0.6639], ["Au", "4c", 0.2456, 0, 0.8313], ["Au", "4c", 0.256, 0, 0.3273], ["Au", "4d", 0, 0.2479, 0.2501], ["Au", "4e", 0.5, 0.2486, 0.9127], ["Au", "8f", 0.2513, 0.2467, 0.0792], ["Sb", "2a", 0, 0, 0.5005]], "relaxed_in": "r²SCAN", "starting_structure": "a calculated one from the Alexandria database"}, "values": {"sites": {"Sb": {"isomer_shift_mm_per_s": -1.99, "quadrupole_coupling_mm_per_s": 10.11, "Vzz_1e21_V_per_m2": -23.1, "asymmetry": 0.08, "Vzz_axis": "along b (towards a neighbouring Cr)", "contact_hyperfine_field_T": null}}}, "ground_state": {"method": "r²SCAN", "program": "dft", "energy_above_hull_meV_per_atom": 51, "magnetic_order": "antiferromagnetic"}, "notes_on_the_results": {"notes": ["At Sb the calculation gives a contact hyperfine field of size 12.9 T.", "By Löwdin's projections, Sb's valence shell holds 1.80 s and 3.57 p electrons, of which the p orbital along the axis of Vzz holds 1.29 electrons, and the two across it 1.14 each on average. These counts move charge from anions to cations, so they compare only between sites with like neighbours, and to about 0.03 electron. In our tests an imbalance of under 0.2 electron followed the gradient poorly. In a few test crystals an s electron was worth about −19 mm/s of shift, and a p electron +1."]}, "run_times": {"this_property": ["r²SCAN single point with electric field gradients, 2 runs (32 atoms, spin-polarised): 5.3 min (90 k-points) and 13 min (200 k-points) on 16 vCPUs (Intel Xeon).", "r²SCAN single point (32 atoms, 240 k-points, spin-polarised): 24 min on 16 vCPUs (Intel Xeon).", "Together these used 11 vCPU-hours."]}}